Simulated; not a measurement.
{"step": "RuCp2* + H* → Ru(Cp)* + CpH*", "covered_by": "H*, 12 in the cell, or 7.5 a nm²", "abbreviations": {"CpH": "cyclopentadiene, C5H6", "Cp": "cyclopentadienyl, C5H5"}, "face": "Ru(0001)", "about": "Part of a network of reactions for the thermal atomic layer deposition of Ru on itself. The slab was cut from the crystal at rev-vdW-DF2's lattice (a = 2.711, c = 4.276 Å), and is 6.4 Å thick, with its lowest 50% of atoms held. In rev-vdW-DF2's tests of this slab with Cl, CO and an adatom, a finer k-mesh than the energies' moved an energy of adsorption by up to 0.01 eV (0.5%), a wider cell (where the site was the same) by 0.01 eV (0.6%), and more held layers by 0.07 eV (3.3%), where the percentages are of those energies' mean size.", "method": "Plane-wave PAW DFT in our DFT code. rev-vdW-DF2 made the structures and vibrations, from starts that learned potentials proposed, and r²SCAN+rVV10, optB88-vdW and RPBE are single points on those structures. optB88-vdW is close kin to rev-vdW-DF2, so their agreement shows little. RPBE has no dispersion, so it binds large fragments too weakly, to the slab and to each other. A star marks what is adsorbed. Energies are electronic, with no zero-point energy unless they say so. PET-MAD ran with D3 dispersion. The slab is Ru100, with its lowest 50 atoms held, in a cell of 1.59 nm² by 27.5 Å, with a dipole correction. Its k-mesh is 2×2 shifted for structures and 3×3 shifted for energies, which are extrapolated from a Gaussian smearing of 0.2 eV. Each energy had a search for lower electronic states. rev-vdW-DF2's also tested for a magnet, and the other methods have spin only where it found one. In a bond or a structure the slab's atoms are marked (s) and the layer's (l), and z is from the slab's highest atom under the layer alone. Atoms count as bonded within 1.22 times the sum of their covalent radii plus 0.1 Å, and hollows of different stacking aren't told apart. Wavenumbers are with the slab held still, so by the reduced mass the stretch of a bond to one of its atoms is too low, by up to about half where that atom is much the lighter. The layer is held still too, so the stretch of a heavy atom's bond to one of its light atoms can be several times too low. The layer's copies are spectators, and whatever the equation names is added to them. Every structure has that same count, which stay whole on the slab but are arranged anew, and its energy is taken against the layer alone, as its own search arranged it, which needn't be the lowest way. What is added can squeeze the spectators into the rest of a small cell, which can cost more than on a wide face at this coverage. Only a metal atom that is added, bare or in a complex, may bond to spectators, and not if one of its ligands is their like. Any other bond to one counts as another species, and so as another step. Whether such a layer would form, or last at a process's temperature, isn't tested here. Each reactant and product is at its lowest found, in a cell of its own with the whole layer. But RuCp2* was sought by landing the free molecule, so a lower form may lie behind a barrier. A path may pass through such a form, and the values still count from the given one.", "the_layer_alone_in_rev-vdW-DF2": {"copies_by_their_bonds": {"H to 3 Ru": 12}}, "search": "The learned potential PET-MAD began 64 scans, and refined the lowest. DFT tried 4 of its lowest paths, and a lower one may exist. Moves between sites, of the spectators too, are taken to be faster than the step.", "known_errors": ["Against 15 barriers of small molecules on Ru, Rh, Ir and NiAl, derived from measurements (three are those of functionals that match molecular beams, one of them RPBE), the mean absolute error was 0.41 eV (46% of the mean size) in rev-vdW-DF2, 0.50 (55%) in r²SCAN+rVV10, 0.35 (39%) in optB88-vdW and 0.16 (18%) in RPBE. On average rev-vdW-DF2 put the 7 from the gas 0.56 eV (77%) too low, the 5 splittings on the surface 0.29 eV (31%) too low and the 3 recombinations 0.28 eV (22%) too high. In rev-vdW-DF2, 29 differences between them of over 0.2 eV (0.87 on average) were 58% off, and 86% had the right sign. So rev-vdW-DF2 missed our pass mark (0.2 eV and 25%, with differences under 50% off and 85% right in sign). RPBE met it. Trends between faces are barely tested. No measured case had a halogen, a precursor or a large ligand, or was on Mo or a silicide.", "In all 26 whole reactions that were checked against tabulated enthalpies (of metal halides, carbonyls and RuO₄), all four methods put the way from the gaseous precursor to the film too far uphill, by a mean 1.6 to 1.9 eV a molecule (47% to 57% of the mean size). Their spread doesn't show this error, and how it's shared among the steps is unknown.", "That check is of clean faces. Among spectators only two values were checked, water's binding among O on Ru and CO's barrier to burning among O on Rh (with 0.44 of a layer, against the measured 0.5), and the mean absolute error was 0.18 eV (20% of the mean size) in rev-vdW-DF2, 0.33 (37%) in r²SCAN+rVV10, 0.18 (21%) in optB88-vdW and 0.27 (30%) in RPBE. These are too few for a pass.", "A lower arrangement may exist. A fragment that is no step's reactant has seldom had such a start.", "Of 161 random states and tops on covered faces, a search twice as long from another seed found one lower by over 0.1 eV for 29 (18%), by 1.12 eV at most, and only a higher one for 25. It found one for 1 of the 2 that had none.", "In 14 random cases with no spin in the narrower cells, VASP's r²SCAN+rVV10 gave the saddles' heights over their two ends within 0.008 eV of this program's on average (1.0% of their mean size), and 0.04 eV at worst."], "outcome": "On the lowest proposed path DFT couldn't converge this step's saddle, so the barrier is only an estimate, which may be too high or too low. The top is no stationary point: DFT relaxed it with its reacting coordinates held where PET-MAD's path was highest, and with springs on any other bond within the adsorbate that was about to part. Its distances from the slab were held too, as a first relaxation slid away from that point or was otherwise unsound. ", "in_rev-vdW-DF2": {"apart": {"RuCp2*": "C to 1 Ru (×3)", "H*": "H to 3 Ru"}, "at_the_top": {"bonds_to_the_slab_Å": {"C2–Ru(s)": [2.14, 2.45, 2.47], "H3–Ru(s)": [1.84], "C4–Ru(s)": [2.27], "C10–Ru(s)": [2.38], "H22–Ru(s)": [1.82, 1.85, 1.92]}, "own_bonds_Å": {"Ru1–C2": 2.24, "Ru1–H3": 1.88, "C2–H3": 1.27, "C2–C4": 1.48, "C4–C6": 1.44, "C6–C8": 1.38, "Ru1–C10": 2.3, "C2–C10": 1.48, "C8–C10": 1.45, "Ru1–C12": 2.15, "Ru1–C14": 2.12, "C12–C14": 1.44, "Ru1–C16": 2.14, "C14–C16": 1.44, "Ru1–C18": 2.17, "C16–C18": 1.44, "Ru1–C20": 2.19, "C12–C20": 1.43, "C18–C20": 1.44}, "bader_charge_e": -0.22, "bader_charges_e": {"Ru1": 0.58, "C2": -0.32, "C4": -0.16, "C6": -0.04, "C8": -0.04, "C10": -0.24, "C12": -0.08, "C14": -0.08, "C16": -0.08, "C18": -0.09, "C20": -0.09}, "work_function_eV": {"the_layer_alone": 5.31, "with_it": 3.98}, "wavenumbers_cm-1": "134i 17 45 52 67 79 101 113 153 175 242 356 366 390 424 509 539 550 560 673 674 695 742 768 779 797 802 806 810 823 838 877 883 885 904 946 979 987 996 1028 1036 1037 1077 1094 1096 1238 1243 1251 1270 1329 1339 1346 1357 1387 1394 1398 1433 3021 3055 3113 3125 3127 3130 3134 3142 3151", "to_the_nearest_spectators_Å": ["H15–H(l) 2.13", "H13–H(l) 2.22", "H22–H(l) 2.67"]}}, "notes": ["Some of the clean face's values are from a cell of another width.", "The clean face's top is no saddle.", "The two faces' tops are bound in unlike ways, so their difference includes a change of path."], "run_times": ["a search for a fragment's layers with the learned potential PET-MAD (138 atoms): 2,236 s on 16 vCPUs (AMD EPYC).", "anneals by molecular dynamics, and relaxations with a learned potential, and not DFT (112 atoms): 96 s on one shared H100.", "relaxations with a learned potential, and not DFT (112 atoms): 1 s on one shared H100.", "rev-vdW-DF2 relaxation of a slab in our DFT code, 4 runs (112 atoms): 59 to 76 s each on 16 vCPUs (AMD EPYC).", "rev-vdW-DF2 single point on a slab in our DFT code, with a search for lower electronic states, 4 runs (112 to 134 atoms): 43 to 1,437 s each on 16 vCPUs (AMD EPYC).", "a search for a fragment's poses with the learned potential PET-MAD (121 atoms): 428 s on 16 vCPUs (AMD EPYC).", "a search for a step's saddles with the learned potential PET-MAD, 2 runs (122 to 134 atoms): 3,989 to 5,821 s each on 16 vCPUs (AMD EPYC).", "a search for a fragment's poses among spectators with the learned potential PET-MAD (133 atoms): 341 s on 16 vCPUs (AMD EPYC).", "rev-vdW-DF2 search for a saddle and its ends in our DFT code, with the learned potential PET-MAD choosing the steps (134 atoms): 20,762 s on 16 vCPUs (AMD EPYC).", "r²SCAN+rVV10 single point on a slab in our DFT code, with a search for lower electronic states, 2 runs (112 to 134 atoms): 320 to 558 s each on 16 vCPUs (AMD EPYC).", "optB88-vdW single point on a slab in our DFT code, with a search for lower electronic states, 2 runs (112 to 134 atoms): 93 to 216 s each on 16 vCPUs (AMD EPYC).", "RPBE single point on a slab in our DFT code, with a search for lower electronic states, 2 runs (112 to 134 atoms): 63 to 140 s each on 16 vCPUs (AMD EPYC).", "rev-vdW-DF2 relaxation of a held top in our DFT code, with the learned potential PET-MAD choosing the steps (134 atoms): 324 s on 16 vCPUs (AMD EPYC).", "rev-vdW-DF2 force constants of an adsorbate by finite differences in our DFT code, 4 runs (134 atoms): 1,384 to 1,962 s each on 16 vCPUs (AMD EPYC)."]}